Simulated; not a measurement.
{"formula": "UHfSe4", "space_group": "C2/m", "property": "plasma frequency and Fermi velocity", "method": {"name": "r²SCAN+rVV10", "program": "The DFT code and BoltzTraP2 26.3.1", "known_error": "In our tests on 28 metals, its plasma frequencies missed the measured ones by 13% in the median and were mostly too high, most of all in the magnets Fe and FeSn, at 1.7 and 2.6 times the measured."}, "notes": ["BoltzTraP2 interpolated the bands from 952 irreducible k-points. The sums over the Fermi surface are at 300 K, without spin–orbit coupling. The plasma frequency is Drude's, unscreened. All electrons are taken to have one mean free path λ, which isn't calculated. Correlations that make electrons heavier are left out.", "In reality an actinide's 5f bands are much changed by spin–orbit coupling and by correlation, which are left out, so these figures are only a rough guide wherever those bands reach the Fermi level.", "These are the figures of the magnetic order that is given, and can change much with that order.", "The remaining notes are on the crystal's structure and ground state.", "A partly filled 5f shell has several states in r²SCAN, and a calculation can end in one that is up to 0.1 eV per atom above the lowest, with another gap and another ranking of the magnetic orders.", "The ground state's moments on uranium are the spins alone, without the orbital moments that spin–orbit coupling brings. The real moments on uranium, and their order, may be quite different, or they may vanish.", "r²SCAN puts the filled 5f levels of uranium too high and the empty ones too low, which can close a gap, and then makes its magnetic order unreliable.", "r²SCAN+rVV10 can give a metal moments that are too large, or that the real one lacks, and can choose the wrong order."], "caution": "Some of these results are doubtful; see the notes after them.", "structure": {"cell": {"a": 14.089, "b": 3.946, "c": 6.855, "beta": 118.7}, "sites": [["U", "2a", 0, 0, 0], ["Hf", "2d", 0, 0.5, 0.5], ["Se", "4i", 0.1232, 0, 0.7748], ["Se", "4i", 0.3745, 0, 0.6906]], "relaxed_in": "r²SCAN+rVV10", "starting_structure": "a calculated one from the Alexandria database"}, "values": {"plasma_frequency_eV": 1.38, "rms_fermi_velocity_1e5_m_per_s": 2.41, "resistivity_times_mean_free_path_1e-16_ohm_m2": 71.1, "lowest_plasma_frequency_eV": 0.17, "highest_plasma_frequency_eV": 1.96, "resistivity_times_mean_free_path_along_best_axis_1e-16_ohm_m2": 40.1, "resistivity_times_mean_free_path_along_worst_axis_1e-16_ohm_m2": null, "spin_polarisation_of_current_percent": 100}, "ground_state": {"method": "r²SCAN+rVV10", "program": "dft", "energy_above_hull_meV_per_atom": 58, "magnetic_order": "ferromagnetic", "kind_of_order_is_decided_in_this_method": false}, "notes_on_the_results": {"notes": ["The plasma frequency is 1.96 eV along b, 1.37 along c and 0.17 normal to the bc plane, with a root mean square of 1.38.", "The resistivity times λ is 40.1 × 10⁻¹⁶ Ω m² along b, 58.9 along c and 4300 normal to the bc plane, with a harmonic mean of 71.1. A product of over 999 isn't given as a value, since it is only rough, and the k-mesh's noise can make it far too low.", "The mean plasma frequency is 1.38 eV for the majority spin and 0.00 eV for the minority spin, which add in squares. In these sums the two spins have 0.35 and 0.00 states per eV and atom. With one relaxation time, the current's spin polarisation is 100%, in favour of the majority spin.", "A plasma frequency under 0.2 eV may be mostly the k-mesh's noise.", "The remaining notes are on the crystal's structure and ground state.", "The magnetic order is undecided, since the lowest states are too close to rank with confidence."]}, "run_times": {"this_property": ["r²SCAN+rVV10 single point with band energies, 5 runs (6 atoms, 640 k-points, spin-polarised): from 29 s (bands at 137 k-points) to 56 s (bands at 952 k-points) on 16 vCPUs (Intel Xeon), summing to 3.5 min.", "BoltzTraP2, band interpolation and Boltzmann transport, 3 runs (6 atoms, 3 bands): from 2 s (137 irreducible k-points) to 5 s (952 irreducible k-points) on 4 vCPUs (Intel Xeon), summing to 10 s.", "Together these used 56 vCPU-minutes."]}}